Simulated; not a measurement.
{"film": "amorphous InGaZnO₄", "defect": "one added H", "series": "Added H atoms in amorphous InGaZnO₄, from site to site", "method": "Plane-wave PAW DFT in our DFT code, at the one k-point (¼, ¼, ¼) and at the film's own fixed lattice. r²SCAN found the structures, with the middle of a smooth cutoff at 330 eV in the searches and then at 540 eV. HSE06, DD-PBE0 and HISS are single points at those structures, at 510 eV. DD-PBE0 has 1/ε∞ = 0.276 of exact exchange, by the film's calculated ε∞, and HISS is a double range-separated hybrid. An even number of electrons was relaxed without spin, and then tested for a lower magnetic state in r²SCAN, but in the hybrids only at saddles with a narrow gap. \"HSE06, relaxed\" is no single point, but has each structure converged again in HSE06. At each charge DFT relaxed starting structures about the site, and for a full shell that stayed there a learned potential proposed more. The lowest form at the site was taken, which needn't be the lowest in the cell. Where hops were searched, it then settled, step by step, into any lower minimum that it reaches with its electrons kept, either over less than 0.2 eV or, if that minimum is no hop away, by a way no higher than its lowest hop. Values are for the settled form unless they say otherwise. H was searched throughout one sphere, of radius 3.5 Å about an O, so its forms lie at different places. At +1 it's a hydroxyl. At −1 it was searched as H⁻ on metal, and separately as a hydroxyl beside two electrons that metals trap within 4.2 Å of the H, and a level takes the lower of those in each method unless it says otherwise. That second search mostly began by drawing two metals together as the O between them made way. It had no learned potential, hops or settling, so how fast its form arises is unknown, and charge 0 wasn't started from it. A formation energy has the Fermi level at the conduction edge, counts O from ½O₂ and H from ½H₂ at rest, and has Kumagai and Oba's correction for a charge's images. A level (q/q′) is the Fermi level at which those charges tie. Levels are counted from the same method's conduction edge in the perfect cell, with its atoms at rest, so a negative one is in the gap and a positive one in the band. That edge is at Γ, from a 2×2×2 mesh. Electrons that spread over more than a quarter of the atoms are the band's, and give no value. Atoms' shares and charges, lengths and harmonic wavenumbers are r²SCAN's. A free energy adds the ideal gas and three modes for each atom that comes or goes, and no other change in the film's vibrations or edges. To see whether the glass itself had relaxed, each full shell's form was undone, with any missing O put back in the best of up to 25 holes. A form one hop away wasn't, and may include such a gain. It's the end of one of the lowest few hops, and others may end lower. In, Ga and Zn count as bonded to O within 2.65, 2.35 and 2.5 Å, and to H within 2.45, 2.2 and 2.25. A bond to O is broken or made if it passes that by 0.15 Å on both sides. Coordinates are in Å from the O, the vacant site, the H or the middle of two H.", "film's_making": "The film is modelled by 8 cubic, periodic and stoichiometric cells of 168 atoms, with no surface and no hydrogen of their own. A learned potential cooled each from a melt, at 10 K/ps from 1,900 to 700 K, at no pressure. r²SCAN relaxed the cells to zero pressure, though a cube keeps a shear stress of about 1 GPa, and aged them: it put a vacancy (neutral, and +2) or a proton at each O, or a hydride beside each metal atom, relaxed, undid that and relaxed again, and kept any form that was over 0.04 eV lower with no O–O or metal–metal bond. A wider search can still find lower ones. A sputtered or ALD film isn't made so, and its structure may differ.", "known_errors": "At 34 sites r²SCAN's search was repeated with twice the effort and another seed. Of their 60 forms, 49 kept their energy within 0.05 eV. Seven came out lower, by up to 0.4 eV (about 30% of r²SCAN's gap), and four higher, by up to 0.75. Forms in five compositions were relaxed again in cells eight times as large, in r²SCAN at the lower cutoff and with no new search. Some bare vacancies then gave their electrons to the band, and fell by 0.4 to 1.5 eV (30% of r²SCAN's gap or more), so the small cell can hold forms that a film wouldn't. They were all three neutral ones whose filled level lay within 0.3 eV of the conduction edge, three of 13 from there to 0.7, and seven of nine at +1 within 0.6, but none of 13 deeper forms. With electrons kept at the defect, 39 levels moved by 0.05 eV (root mean square; 4% of that gap), and 81 formation energies by 0.06, but 20 others, in which more than five atoms move over 0.5 Å, by 0.18 (15%). At the same structures, 16 r²SCAN levels differed in VASP by 0.04 eV, and 40 formation energies by 0.07 (root mean squares; 3 and 5% of the gap). From each method's conduction edge, 29 levels lay on average 0.57 eV higher in r²SCAN than in the RPA with G₀W₀'s edge, and 0.40 higher in HSE06 (19 and 14% of G₀W₀'s gap). DD-PBE0's and HISS's differed from the RPA's by 2 and 5% of it (root mean squares), though their gaps are 17% wider. Those tests were made before the hydroxyl was searched at −1. With about twice the starts its energy stayed within 0.05 eV at 17 of 24 sites, fell at six, by up to 0.3 eV (about 25% of r²SCAN's gap), and rose at one, by 0.4. A site then also starts from the whole cell's other minima, which lowered about one in eight, by a median of 0.3 eV and up to 1.2. Others may be missed by as much. In cells eight times as large, 20 forms with two electrons trapped beside one H were relaxed again too. Five of the nine whose filled level lay over r²SCAN's conduction edge or within 0.3 eV of it gave them to the band, but none of 11 deeper ones. With their electrons kept, their levels moved by 0.05 eV (root mean square; 3% of r²SCAN's gap). With the hydroxyl, 13 r²SCAN levels differed in VASP by 0.02 eV (2% of the gap), and 11 lay on average 0.57 eV over the RPA's, HSE06's 0.36 over, DD-PBE0's 0.04 under and HISS's 0.06 over (19, 12, 1 and 2% of G₀W₀'s gap). The correction for images puts its whole charge at the H, which by a model of two point charges lowers its level by about 0.02 eV.", "lab_check": "We found no measured thermodynamic level or formation energy of this defect in an amorphous film, so those and their trends with composition are unchecked. r²SCAN and HSE06 make H a shallow donor in crystalline ZnO, In₂O₃ and β-Ga₂O₃, as H or muonium is observed to be, while DD-PBE0 and HISS put its (+1/−1) level 0.3 eV under β-Ga₂O₃'s conduction edge. In dense amorphous InGaZnO₄ each method makes the lowest H⁺ stabler than the lowest H⁻ up to the conduction edge, in all eight cells, and in HSE06 no neutral atom was stable at any of 58 sites, as measured carriers and muons imply. A hydroxyl beside two trapped electrons, which was searched after that check, is stabler than the cell's lowest H⁺ at the edge in one of them in DD-PBE0 and HISS, and in none in r²SCAN or HSE06. With no bar set, H⁻'s filled level there (at the 50 or so sites where it stood out from the valence band) was on average 27% shallower in HSE06 than a measured state that grows with H but may be OH's, and 3 to 6% deeper in HISS and DD-PBE0. Five of hydrogen's harmonic wavenumbers in crystalline ZnO and In₂O₃ were 5.3% from measured ones in r²SCAN (root mean square, with the stretches' anharmonicity taken out), which just misses our bar of 5%. HSE06's gap of amorphous InGaZnO₄ is 21% under measured ones, and DD-PBE0's and HISS's are 8 to 9% over.", "cell": {"atoms": "In24 Ga24 Zn24 O96", "side_Å": 12.93, "film's_density_g/cm³": 5.84}, "site": "cell 2, site 134, an O that was chosen at random, apart from its cell's others", "cell's_gap_eV": {"r²SCAN": 1.43, "HSE06": 2.58, "DD-PBE0": 3.53, "HISS": 3.49, "HSE06, relaxed": 2.64}, "calculated_static_permittivity_in_the_correction": 13.1, "charges": [{"charge": "+1", "starting_structures": "57, of which 19 went to another place or bonding", "hydrogen_is": "a hydroxyl", "hydrogen": [{"nearest_O_Å": 0.982, "next_O_Å": 1.81, "between_those_O_Å": 2.63, "nearest_O's_metals": "Ga at 1.91 Å (5 O), In at 2.27 Å (6 O), In at 2.57 Å (6 O)", "Bader_charge_e": 0.6}], "from_the_chosen_site_Å": 2.32, "film's_change": {"furthest_move": "Zn by 0.88 Å", "move_over_0.5_Å": "1 Zn", "bonds_broken": "2 Zn–O", "bonds_made": "1 Zn–O"}, "atoms_within_3.5_Å_xyz": "H 0.00 0.00 0.00; O -0.62 -0.49 -0.58; O 0.58 -0.01 1.71; O 2.11 -0.32 -1.03; Ga -1.56 0.77 -1.68; In -0.55 -1.77 1.64; In 0.78 -1.71 -1.89; O 0.06 1.65 -2.22; In 2.60 -0.23 1.30; O 0.96 -2.84 0.45; In 1.99 1.83 -1.41; O -3.17 -0.17 -0.81; O -2.68 -1.04 1.97", "H's_wavenumbers_cm⁻¹": [3400, 1107, 754], "formation_energy_eV": {"r²SCAN": -0.7, "HSE06": -0.51, "DD-PBE0": -0.12, "HISS": -0.19, "HSE06, relaxed": -0.49}, "of_which_the_images'_correction_in_r²SCAN_eV": 0.11, "a_lower_form_one_hop_away": {"hop": "the proton moves to another O", "barrier_in_r²SCAN_eV": 0.65, "formation_energy_eV": {"r²SCAN": -1.0, "HSE06": -0.77, "DD-PBE0": -0.37, "HISS": -0.37, "HSE06, relaxed": -0.72}, "notes": ["This site's list of hops leaves it out, as its search keeps only one for each place and each highest saddle.", "As an exception, this one was undone too, in r²SCAN at the lower cutoff, which showed no gain of the film's own of over 0.05 eV."]}, "to_add_for_a_free_energy_eV": {"for its H, against 0.05 bar of H₂": {"100 °C": 0.44, "250 °C": 0.57}}}, {"charge": "0", "searched_without": "any start from the hydroxyl beside trapped electrons, which with one electron may be a form too, and the lowest", "starting_structures": "2, of which 1 gave electrons to the conduction band", "hydrogen_is": "H on metal", "hydrogen": [{"nearest_O_Å": 2.368, "its_metals": "Zn at 1.85 Å (4 O)", "Bader_charge_e": -0.09}], "from_the_chosen_site_Å": 3.6, "film's_change": {"furthest_move": "Zn by 0.83 Å", "move_over_0.5_Å": "1 Zn", "bonds_broken": "2 Zn–O", "bonds_made": "1 Zn–O"}, "formation_energy_eV": {"r²SCAN": 2.09, "HSE06": 2.36, "DD-PBE0": 2.37, "HISS": 2.41}}, {"charge": "−1", "searched_as": "H⁻ on metal", "starting_structures": "45, of which 13 went to another place or bonding and 4 gave electrons to the conduction band", "hydrogen_is": "H on metal", "hydrogen": [{"nearest_O_Å": 2.596, "its_metals": "Ga at 1.70 Å (5 O), Zn at 1.79 Å (3 O)", "Bader_charge_e": -0.47}], "from_the_chosen_site_Å": 4.14, "film's_change": {"furthest_move": "Zn by 0.75 Å", "move_over_0.5_Å": "1 Zn", "bonds_broken": "1 Zn–O", "bonds_made": "1 Zn–O"}, "atoms_within_3.5_Å_xyz": "H 0.00 0.00 0.00; Ga -0.08 -0.64 -1.58; Zn -0.90 -0.27 1.52; O 0.52 -2.37 -0.92; O -2.21 1.36 -0.05; O -1.91 -1.43 -1.13; O 0.20 0.96 2.51; O -0.86 1.14 -2.32; O 1.52 0.16 -2.42; O 2.09 -1.23 1.53; Ga -1.07 2.48 -1.04; Zn 1.01 2.37 1.37; O -1.11 -2.23 1.54; O 0.56 2.85 -0.37; Ga -3.06 -0.03 -0.89; In 1.03 -2.98 1.24; Zn -1.38 -3.18 -0.14", "H's_wavenumbers_cm⁻¹": [1500, 911, 822], "highest_filled_Kohn–Sham_level_with_over_8%_on_H,_where_near_or_over_the_valence_edge_eV": {"r²SCAN": -1.17, "HSE06": -2.15, "DD-PBE0": -3.08, "HISS": -2.98, "HSE06, relaxed": -2.21}, "formation_energy_eV": {"r²SCAN": 1.02, "HSE06": 0.86, "DD-PBE0": 0.44, "HISS": 0.49, "HSE06, relaxed": 0.82}, "of_which_the_images'_correction_in_r²SCAN_eV": 0.1, "a_lower_form_one_hop_away": {"hop": "H moves among the metals", "barrier_in_r²SCAN_eV": 0.79, "formation_energy_eV": {"r²SCAN": 0.76, "HSE06": 0.68, "DD-PBE0": 0.27, "HISS": 0.34, "HSE06, relaxed": 0.66}}, "to_add_for_a_free_energy_eV": {"for its H, against 0.05 bar of H₂": {"100 °C": 0.32, "250 °C": 0.44}}}, {"charge": "−1", "searched_as": "a hydroxyl beside two trapped electrons", "starting_structures": "105, of which 46 gave electrons to the conduction band, 15 went to another place or bonding and 1 trapped their charge elsewhere in the film. The structure given was relaxed from a minimum of another search in this cell", "hydrogen_is": "a hydroxyl", "hydrogen": [{"nearest_O_Å": 1.027, "next_O_Å": 1.59, "between_those_O_Å": 2.61, "nearest_O's_metals": "Ga at 2.00 Å (4 O), In at 2.30 Å (5 O), In at 2.36 Å (6 O)", "Bader_charge_e": 0.6}], "trapped_electrons": {"of_the_highest_filled_level": "In with 3 O has 23% (and gains 0.76 e), In with 4 O has 12% (and gains 0.40 e)", "closest_of_those_metals": "In–In at 2.85 Å, against 3.28 in the perfect film"}, "from_the_chosen_site_Å": 1.67, "film's_change": {"furthest_move": "O by 1.73 Å", "move_over_0.5_Å": "5 O, 4 Zn, 1 Ga and 2 In", "bonds_broken": "4 In–O and 2 Zn–O", "bonds_made": "2 In–O, 1 Ga–O and 5 Zn–O"}, "atoms_within_3.5_Å_xyz": "H 0.00 0.00 0.00; O 0.03 -0.58 0.85; O 0.19 0.97 -1.25; Ga 1.76 -1.43 0.32; In 1.12 1.24 1.73; In -1.36 -0.32 -2.02; O 1.62 -1.37 -1.46; In -2.11 0.08 1.57; O -0.94 1.77 1.81; O -2.59 0.79 -0.57; Zn 1.96 0.54 -2.01; O 2.67 -0.02 1.12; In -1.47 -2.83 -0.66; O 1.40 2.98 0.53; In 0.12 3.12 -1.21", "H's_wavenumbers_cm⁻¹": [2559, 1277, 1205], "trapped_electrons'_Kohn–Sham_level_eV": {"r²SCAN": -0.65, "HSE06": -1.31, "DD-PBE0": -2.16, "HISS": -1.86, "HSE06, relaxed": -1.46}, "formation_energy_eV": {"r²SCAN": 0.91, "HSE06": 0.67, "DD-PBE0": 0.28, "HISS": 0.51, "HSE06, relaxed": 0.61}, "of_which_the_images'_correction_in_r²SCAN_eV": 0.09, "relaxed_at_+1,_in_r²SCAN_at_the_lower_cutoff": {"over_the_form_given_at_+1_eV": 1.44, "film's_furthest_atom_from_its_first_place_Å": 1.58}}], "level_(+1/−1)_from_the_conduction_edge_eV": {"r²SCAN": 0.81, "HSE06": 0.59, "DD-PBE0": 0.2, "HISS": 0.34, "HSE06, relaxed": 0.55}, "that_level_with_each_form_at_−1_eV": {"searched as H⁻ on metal": {"r²SCAN": 0.86, "HSE06": 0.69, "DD-PBE0": 0.28, "HISS": 0.34, "HSE06, relaxed": 0.66}, "searched as a hydroxyl beside two trapped electrons": {"r²SCAN": 0.81, "HSE06": 0.59, "DD-PBE0": 0.2, "HISS": 0.35, "HSE06, relaxed": 0.55}}, "that_level_with_the_lower_forms_one_hop_away_eV": {"r²SCAN": 0.88, "HSE06": 0.72, "DD-PBE0": 0.32, "HISS": 0.35, "HSE06, relaxed": 0.67}, "stable_charge_at_the_conduction_edge,_before_any_hop": {"r²SCAN": "+1", "HSE06": "+1", "DD-PBE0": "+1", "HISS": "+1", "HSE06, relaxed": "+1"}, "those_methods_agree_on_it": true, "notes": ["At charge 0, relaxing in HSE06 led to another structure, with a move of 1.6 Å, so that has no value.", "In the first form at −1, it settled outside the places or the bonding that were searched, and the values are for where it went.", "In the second form at −1, the film doesn't go back once the defect is undone, but in r²SCAN stays 0.09 eV over where it began."], "note_on_the_runs": "A run of rough relaxations has up to four, with the time of all and the steps of the longest.", "run_times": ["rough r²SCAN relaxations of a search, in our DFT code, 58 runs (168 to 169 atoms): 65 to 2,507 s each on 4 vCPUs (AMD EPYC, AMD EPYC 9755, Intel Xeon).", "relaxations with a learned potential, and not DFT, 2 runs (169 atoms): 7 to 10 s each on one shared H100.", "rough r²SCAN relaxations of a search, in our DFT code, 6 runs (168 to 169 atoms): 39 to 215 s each on 8 vCPUs (AMD EPYC).", "r²SCAN relaxation and single point, in our DFT code, 8 runs (168 to 169 atoms): 148 to 320 s each on 8 vCPUs (AMD EPYC, AMD EPYC 9755).", "single points in HSE06, DD-PBE0, HISS, with the search for lower states, in our DFT code, 2 runs (169 atoms): 38 to 74 s each on one H200.", "HSE06 relaxation and single point, in our DFT code, 3 runs (168 to 169 atoms): 24 to 52 s each on one H200.", "r²SCAN force constants by finite differences, in our DFT code, 3 runs (169 atoms): 184 to 604 s each on 8 vCPUs (AMD EPYC, AMD EPYC 9755).", "single points in HSE06, DD-PBE0, HISS, with the search for lower states, in our DFT code, 4 runs (168 to 169 atoms): 45 to 51 s each on one H100.", "HSE06 relaxation and single point, in our DFT code, 3 runs (169 atoms): 25 to 28 s each on one H100.", "the molecule H₂ in each method, in our DFT code (2 atoms): 114 s on 8 vCPUs (AMD EPYC).", "r²SCAN saddle search and single point, in our DFT code (169 atoms): 357 s on 8 vCPUs (AMD EPYC).", "single points in r²SCAN, HSE06, DD-PBE0, HISS, with the search for lower states, in our DFT code (168 atoms): 114 s on one H200.", "single points in HSE06, with the search for lower states, in our DFT code (168 atoms): 34 s on one H200."]}